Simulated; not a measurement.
{"material": "amorphous Fe₈₆B₁₄", "nominal_atomic_percent": {"B": 14.0, "Fe": 86.0}, "how_its_cells_were_made": "The learned potential PET-OMat-S 1.0 cooled 4 melts of about 100 atoms (starting temperature 2400 to 2700 K) at 67 to 73 K/ps, with its pressure corrected to DFT's, to 45% of their starting temperature, and then to 300 K in a few ps. VASP, in r²SCAN at one k-point, with collinear spin from a ferromagnetic start, then relaxed each glass's atoms and volume at 0 K. So fast a quench leaves more disorder than a real glass has, and the composition may really crystallise or unmix.", "cell": "Number 1 of 4. One cell's values scatter about the glass's.", "atoms_in_the_cell": {"B": 14, "Fe": 86}, "structure": {"method": "A learned potential's quench, relaxed in r²SCAN by VASP.", "cubic_cell_side_angstrom": 10.343, "positions_angstrom": {"B": [[9.29, 8.66, 10.01], [0.99, 10.24, 1.01], [7.94, 2.8, 8.09], [8.29, 1.81, 0.51], [10.06, 9.38, 5.03], [8.36, 3.72, 4.91], [6.3, 0.85, 4.93], [3.36, 0.36, 4.26], [2.31, 10.27, 8.31], [8.08, 6.99, 4.37], [5.88, 8.39, 1.11], [1.03, 3.46, 7.98], [6.72, 5.56, 9.42], [2.94, 5.63, 2.61]], "Fe": [[2.09, 8.35, 1.06], [8.4, 0.37, 4.89], [8.42, 5.59, 5.92], [2.56, 7.55, 3.43], [4.88, 5.71, 3.54], [6.21, 4.86, 7.45], [4.07, 4.61, 6.21], [4.87, 1.45, 3.44], [2.29, 5.79, 0.31], [1.93, 7.1, 6.18], [6.53, 7.46, 2.9], [0.92, 1.45, 8.18], [7.7, 7.47, 0.14], [1.69, 3.87, 2.64], [4.46, 2.08, 5.79], [8.23, 9.25, 8.45], [2.02, 1.79, 3.91], [8.59, 8.26, 6.14], [0.32, 10.32, 3.29], [10.02, 8.77, 1.55], [4.19, 7.54, 5.23], [3.72, 3.62, 3.86], [7.2, 7.04, 7.98], [3.58, 8.74, 9.49], [3.17, 2.61, 8.0], [7.43, 2.33, 6.15], [3.34, 2.21, 1.7], [6.37, 5.66, 1.22], [6.9, 3.49, 9.96], [0.06, 6.92, 0.19], [7.65, 9.76, 0.8], [5.27, 6.98, 9.67], [2.51, 0.75, 10.16], [6.64, 0.18, 6.9], [8.44, 4.8, 8.15], [9.66, 3.18, 6.71], [9.03, 0.92, 7.51], [0.05, 7.37, 4.52], [5.68, 2.61, 7.84], [4.63, 2.25, 10.03], [6.56, 10.15, 2.98], [0.54, 9.25, 7.02], [0.86, 9.2, 9.4], [2.11, 5.4, 4.59], [1.78, 7.15, 8.61], [9.69, 0.47, 10.13], [5.76, 3.57, 2.35], [8.57, 5.3, 0.05], [5.52, 8.48, 7.28], [4.63, 9.99, 5.54], [3.11, 8.85, 7.11], [8.29, 3.5, 1.77], [9.99, 4.93, 4.07], [7.43, 5.1, 3.56], [0.35, 5.05, 9.11], [2.44, 4.94, 7.9], [2.56, 10.32, 2.35], [4.53, 4.61, 9.22], [0.93, 6.33, 2.39], [1.95, 9.36, 4.85], [4.15, 6.64, 7.59], [8.73, 0.89, 2.33], [0.57, 1.94, 1.44], [3.96, 4.47, 1.25], [9.55, 2.86, 9.5], [6.6, 8.81, 4.94], [9.64, 7.17, 8.2], [6.02, 9.32, 9.47], [4.46, 0.44, 8.19], [6.03, 3.89, 5.0], [0.3, 1.01, 5.61], [4.16, 7.09, 1.47], [8.86, 6.52, 2.26], [1.8, 3.23, 5.86], [0.38, 5.35, 6.65], [4.47, 8.97, 3.16], [9.83, 2.52, 3.85], [2.55, 0.79, 6.39], [7.22, 1.16, 9.18], [7.29, 2.25, 3.7], [0.07, 4.46, 1.15], [6.4, 1.57, 1.29], [4.63, 10.24, 0.98], [8.63, 8.78, 3.44], [2.01, 3.33, 10.1], [6.27, 6.5, 5.59]]}}, "density": {"method": "The volume that VASP's r²SCAN gave after the learned potential's quench.", "known_error": "Against 31 measured amorphous metals it was 3% high on average, and its root-mean-square error in a change was 9%.", "g_per_cm3": 7.43}}